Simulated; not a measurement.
{"formula": "NaTlOsF6", "space_group": "P312", "property": "orbital make-up of the electronic states", "method": {"name": "r²SCAN, with Löwdin's projections of the states", "program": "our DFT code", "known_error": "In our tests on 61 crystals, our DFT code and VASP agreed within 0.05 eV on a centre and 1 point on a share nine times in ten, but another choice of orbitals often changes a share by 10 to 60% of itself, and typically moves a centre by 0.1 eV, or by 0.3 for an early metal's d and 0.7 for a metal's p."}, "notes": ["Our DFT code projects the states on free atoms' orbitals, made orthogonal by Löwdin's method, and our own script averages over energy, so counts and shares are approximate.", "A shell's centre is the mean energy of the middle 80% of its filled states, over all its element's atoms, and its marks are the means around their 10% and 90% points. Its count includes its share of the bonds, so a formally empty shell has one too.", "What a shell has below the lowest energy that is counted, as in the 2s bands of N, O and F, is left out, so its count can be short.", "Energies are from the valence-band top, and states are counted down to −12 eV, or −17 for Tl 6s. A shell may have gaps between its marks, so its centre is a mean and needn't be a level. Weight in a distant band can pull a mark far out, and the centre too.", "The shares of the highest filled and the lowest empty state are means over any states that are degenerate with them. Those within 0.3 eV can differ, since a flatter band nearby can outweigh that state.", "The rest of the states lies in shells that aren't named, such as most elements' outer s, or in no orbital, as between the atoms. Most metals' empty p shells aren't projected on, so their neighbours' counts and shares take in part of that weight.", "These states are calculated without spin–orbit coupling, which would split Os 5d and Tl 6p.", "The remaining notes are on the crystal's structure and ground state.", "The magnetic orders were compared without spin–orbit coupling, which is strong on Os, and can change which is lowest.", "r²SCAN can choose the wrong magnetic order, or give one to a crystal that really has none."], "caution": "The crystal's structure or ground state is in some doubt; see the notes after the results.", "structure": {"cell": {"a": 5.754, "c": 5.74}, "sites": [["Na", "1a", 0, 0, 0], ["Tl", "1d", "1/3", "2/3", 0.5], ["Os", "1e", "2/3", "1/3", 0], ["F", "6l", 0.3775, 0.0566, 0.8118]], "relaxed_in": "r²SCAN", "starting_structure": "a calculated one from the Alexandria database"}, "values": {"filled_shells": {"Tl 6s": {"electrons_per_atom": 1.9, "centre_eV": -3.94, "lower_mark_eV": -7.0, "upper_mark_eV": -3.0}, "Tl 6p": {"electrons_per_atom": 0.3, "centre_eV": -5.87, "lower_mark_eV": -7.8, "upper_mark_eV": -2.7}, "Os 5d": {"electrons_per_atom": 5.4, "centre_eV": -4.0, "lower_mark_eV": -7.9, "upper_mark_eV": -0.2}, "F 2p": {"electrons_per_atom": 5.6, "centre_eV": -5.72, "lower_mark_eV": -7.6, "upper_mark_eV": -4.2}}, "shares_within_0.3_eV_of_the_valence_band_top_percent": {"Os 5d": 74, "F 2p": 23, "Tl 6p": 1, "the rest": 1}, "shares_within_0.3_eV_of_the_conduction_band_bottom_percent": {"Os 5d": 78, "F 2p": 20, "Tl 6p": 1, "the rest": 1}, "shares_of_the_highest_filled_state_percent": {"Os 5d": 73, "F 2p": 24, "Tl 6p": 1, "Tl 6s": 1, "the rest": 1}, "shares_of_the_lowest_empty_state_percent": {"Os 5d": 78, "F 2p": 18, "Tl 6p": 3, "the rest": 1}, "other_spins_edge_below_the_valence_band_top_eV": 0.61, "other_spins_edge_above_the_conduction_band_bottom_eV": 1.81, "top_and_bottom_have_opposite_spins": false}, "ground_state": {"method": "r²SCAN", "program": "our DFT code", "energy_above_hull_meV_per_atom": 47, "magnetic_order": "ferromagnetic", "kind_of_order_is_decided_in_this_method": false}, "notes_on_the_results": {"notes": ["The remaining notes are on the crystal's structure and ground state.", "The magnetic order is undecided, since the lowest states are too close to rank with confidence.", "The gap depends on the order: in r²SCAN and on the same k-points, another state, with opposed spins and no net moment, has a gap that is 0.07 eV wider.", "A distortion to a lower symmetry strains the crystal by up to 1.2% and shifts atoms by up to 0.08 Å, which is averaged out in the structure that is given.", "Without a U, the gap in r²SCAN of a compound with moments on an open d shell can be several times too narrow."]}, "run_times": {"this_property": ["Our DFT code, r²SCAN single point with density of states (9 atoms, 180 k-points, 1,210-point k-mesh for the density of states, spin-polarised): 1.8 min on 16 vCPUs (Intel Xeon)."]}}